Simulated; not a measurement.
{"material": "amorphous SiO₂/largely crystalline HfO₂ with an oxide layer of 50% B and 50% Bi", "family": "dipole layers between amorphous silica and largely crystalline hafnia", "design": {"dopant": "Bi", "codopant": "B", "share": 50}, "added_cations_1e14_per_cm2": {"B": 3.63, "Bi": 3.63}, "method": "Learned potentials made this structure. NEP89 quenched the two films, and PET-MAD relaxed them, and then, with every mass set to 25 u, melted the middle of the stack at 5000 K, held it at 3200 K for 4.5 ps, cooled it to 1400 K in 9 ps and then to 100 K, and relaxed it. r²SCAN at 500 eV (PAW, Γ point, dipole correction) then relaxed it for up to 12 steps, towards 0.12 eV/Å. Atoms tagged 0 stayed where the potentials put them, and those tagged 2 moved as one body. The undoped stacks' and crystalline oxides' values were calculated beforehand in the DFT code, with the same PAW files. A threshold shift is the vacuum step of a blank, which is the same stack with a layer of HfO₂, less this stack's.", "check_against_measurements": "This method missed its check: for six elements, differences between mean shifts were 0.32 V off, where 0.25 was allowed and predicting no change gives 0.44. That supports a large change's direction, and not its size. The other quantities are unchecked. No measured shift was compared for B. No measured shift was compared for Bi.", "limits": "There is no silicon channel, gate metal or fixed charge, and the layer was put at the interface by hand. The potentials have no explicit long-range electrostatics. PET-MAD's energies favour large dipoles more than r²SCAN's do, so it probably exaggerates differences between layers. The slab's free faces can set its gap. The melt's height is fixed by an assumed volume for each oxide, which the added thickness mostly repeats.", "note": "This is one small glass. Its step scatters from glass to glass by 0.6 to 1.2 V, depending on the layer, so only the mean of many is a prediction. A state's shares are as the DFT code divides it among the atoms, and another division would give other shares.", "zero_of_the_shifts": "The blank only adds HfO₂ to HfO₂, which should shift nothing, yet its vacuum step lies 0.26 ± 0.05 V from that of the stack with no layer, for an unknown cause. So the zero of these shifts is unsure by about that much, and those from the blank were mostly more negative than the measured ones.", "threshold_shift_of_all_cells_V": {"mean": -0.601, "standard_error": 0.066, "cells": 128, "mean_from_the_stack_with_no_layer": -0.336}, "r2SCAN": {"vacuum_step_hafnia_less_silica_eV": -0.614, "slab_gap_eV": 3.812, "highest_filled_state_shares": {"O": 0.91, "Si": 0.0, "Hf": 0.02, "Bi": 0.06, "B": 0.01}, "lowest_empty_state_shares": {"O": 0.4, "Si": 0.0, "Hf": 0.09, "Bi": 0.49, "B": 0.02}, "threshold_shift_V": -0.848, "largest_force_left_eV_per_angstrom": 0.653, "dopants": {"B": {"effective_coordination_number": 2.95, "oxygen_bond_angstrom": 1.372, "share_of_its_oxygens_on_Si": 0.17, "share_of_its_oxygens_on_Hf": 0.5}, "Bi": {"effective_coordination_number": 3.4, "oxygen_bond_angstrom": 2.165, "share_of_its_oxygens_on_Si": 0.0, "share_of_its_oxygens_on_Hf": 0.69}}, "Si_O_Si_bridges": 47, "oxygens_on_one_Si": 2, "O_O_bonds": 0}, "structure_from_the_learned_potentials": {"cell_angstrom": [10.5, 10.5, 29.0], "elements": "O Si O O O O O O O O O O O Si Si Si O O Si Si O O O O Si Si O Si Si O Si O Si O O O O Si O Si Si O O O Si O O O O O Si O O O O O O O Si O Si O Si O O Si Si Si Si O O O Hf O O Hf Hf O O O O O O O O O O O O Hf O O O Hf O Hf O O O O O O Hf O Hf O O Hf Hf Hf O O Hf O O O Hf Hf O O O O Hf O Hf Hf O Hf O Hf O Hf O O Hf Hf O O O Hf O O O Hf O O O Bi O O O O O Bi O O B B B Bi B O O Bi", "tags": "01100111000100001100110111110001100100111000001010010110000111100011001111121122222111212221111211212221112211212222112211212122112221122211121211111111111111111111", "positions_angstrom": [[9.02, 7.674, 5.982], [7.72, 8.257, 12.101], [3.353, 6.924, 10.559], [6.569, 7.898, 8.591], [5.704, 0.952, 7.633], [3.293, 8.754, 12.387], [7.314, 6.704, 12.463], [2.687, 1.745, 9.57], [7.184, 9.766, 6.044], [5.627, 4.313, 5.416], [6.888, 3.154, 7.3], [1.18, 2.837, 11.347], [9.786, 10.264, 5.941], [10.114, 6.482, 6.32], [3.222, 9.884, 6.262], [6.782, 3.162, 5.672], [10.249, 7.279, 13.348], [2.22, 6.483, 12.939], [4.653, 4.762, 6.681], [9.652, 3.538, 5.956], [5.791, 6.118, 10.336], [0.811, 7.178, 10.791], [3.261, 10.345, 7.814], [5.803, 2.803, 9.675], [6.075, 5.806, 11.883], [1.981, 6.561, 9.782], [2.046, 9.781, 10.085], [0.721, 6.542, 12.315], [9.175, 4.836, 8.578], [6.327, 1.685, 5.181], [5.993, 0.391, 6.109], [7.03, 10.304, 9.836], [3.109, 9.954, 11.322], [0.166, 2.249, 5.815], [3.303, 5.57, 6.257], [0.196, 5.028, 12.184], [5.41, 5.811, 7.647], [2.508, 6.942, 6.674], [4.545, 10.217, 10.618], [5.527, 2.887, 11.27], [7.673, 8.921, 9.248], [2.224, 7.022, 8.266], [3.272, 8.268, 6.181], [9.987, 6.098, 7.912], [8.67, 9.215, 6.472], [1.891, 0.118, 5.64], [8.306, 8.205, 10.573], [4.352, 3.371, 7.518], [6.108, 1.453, 11.825], [10.084, 5.055, 5.509], [0.534, 0.724, 6.344], [9.715, 4.206, 9.962], [1.067, 7.062, 5.962], [2.681, 0.821, 12.09], [6.214, 4.182, 11.995], [8.748, 9.251, 8.094], [8.274, 3.358, 5.1], [9.363, 3.619, 7.539], [5.638, 2.512, 8.106], [3.921, 3.048, 11.51], [6.053, 10.471, 11.122], [4.797, 6.428, 12.702], [0.566, 4.225, 10.825], [4.597, 10.316, 5.541], [0.81, 0.624, 7.973], [6.348, 6.304, 8.847], [2.62, 2.15, 11.147], [3.46, 7.15, 12.157], [2.168, 0.381, 8.863], [7.698, 5.417, 8.842], [6.42, 9.256, 12.148], [1.711, 4.954, 9.906], [0.267, 7.696, 18.66], [5.502, 4.421, 15.608], [7.204, 8.906, 20.267], [1.998, 0.812, 23.467], [1.986, 10.483, 19.782], [0.272, 7.905, 16.466], [3.747, 7.21, 23.899], [3.747, 10.017, 23.84], [7.246, 10.019, 23.847], [7.249, 1.961, 23.898], [3.747, 4.768, 23.845], [5.585, 1.023, 18.124], [7.262, 3.698, 20.276], [10.401, 0.434, 16.67], [8.987, 4.814, 21.891], [1.876, 9.178, 18.264], [8.996, 7.536, 22.084], [8.996, 0.814, 23.47], [5.496, 10.062, 21.886], [3.627, 8.042, 16.454], [4.297, 2.436, 16.343], [5.512, 10.238, 19.798], [0.225, 8.939, 20.281], [1.998, 6.062, 23.472], [0.2, 6.19, 20.119], [5.523, 3.66, 18.397], [8.986, 10.063, 21.885], [2.498, 4.137, 17.913], [7.245, 4.77, 23.853], [5.496, 4.814, 21.89], [5.498, 0.813, 23.471], [9.415, 6.182, 17.956], [5.473, 5.124, 19.762], [3.736, 8.977, 20.166], [3.747, 1.958, 23.897], [0.248, 3.399, 22.372], [0.036, 2.223, 18.276], [2.054, 5.127, 19.781], [1.995, 4.81, 21.889], [0.092, 0.89, 19.866], [3.749, 8.648, 22.368], [1.998, 2.284, 22.08], [5.497, 7.535, 22.086], [1.995, 10.059, 21.884], [3.682, 7.746, 18.441], [9.076, 4.976, 19.704], [0.245, 10.018, 23.837], [0.248, 7.21, 23.897], [8.938, 8.8, 18.374], [7.233, 0.977, 20.048], [0.248, 8.647, 22.367], [3.82, 0.983, 19.9], [7.247, 3.404, 22.374], [8.893, 10.206, 19.831], [7.249, 7.212, 23.9], [3.748, 3.399, 22.371], [0.358, 3.637, 19.932], [7.153, 2.458, 18.626], [0.249, 1.959, 23.896], [8.996, 6.064, 23.475], [5.5, 2.286, 22.085], [1.975, 6.642, 18.424], [7.226, 7.654, 18.264], [5.498, 6.063, 23.475], [8.997, 2.287, 22.083], [0.246, 4.768, 23.842], [7.308, 6.15, 19.638], [3.768, 2.456, 18.41], [3.67, 3.678, 20.18], [1.997, 7.533, 22.082], [0.597, 3.368, 16.724], [7.247, 8.653, 22.371], [6.678, 2.45, 16.262], [5.617, 8.935, 18.232], [7.216, 7.24, 16.338], [5.252, 6.552, 15.754], [3.809, 6.237, 20.047], [8.689, 1.026, 18.014], [8.732, 9.002, 13.103], [8.055, 10.404, 16.013], [5.267, 6.388, 18.002], [1.522, 9.506, 15.885], [1.523, 5.415, 16.08], [1.982, 1.482, 18.281], [9.044, 0.364, 16.788], [9.99, 8.663, 13.525], [5.444, 3.183, 16.092], [5.981, 0.434, 16.096], [1.58, 4.295, 16.842], [0.386, 9.485, 14.022], [8.849, 3.521, 18.277], [9.994, 6.019, 15.873]]}, "structure_after_r2SCAN": {"cell_angstrom": [10.5, 10.5, 29.0], "elements": "O Si O O O O O O O O O O O Si Si Si O O Si Si O O O O Si Si O Si Si O Si O Si O O O O Si O Si Si O O O Si O O O O O Si O O O O O O O Si O Si O Si O O Si Si Si Si O O O Hf O O Hf Hf O O O O O O O O O O O O Hf O O O Hf O Hf O O O O O O Hf O Hf O O Hf Hf Hf O O Hf O O O Hf Hf O O O O Hf O Hf Hf O Hf O Hf O Hf O O Hf Hf O O O Hf O O O Hf O O O Bi O O O O O Bi O O B B B Bi B O O Bi", "tags": "01100111000100001100110111110001100100111000001010010110000111100011001111121122222111212221111211212221112211212222112211212122112221122211121211111111111111111111", "positions_angstrom": [[9.02, 7.674, 5.982], [7.661, 8.264, 12.092], [3.36, 6.933, 10.552], [6.569, 7.898, 8.591], [5.704, 0.952, 7.633], [3.294, 8.764, 12.369], [7.289, 6.704, 12.424], [2.661, 1.752, 9.571], [7.184, 9.766, 6.044], [5.627, 4.313, 5.416], [6.888, 3.154, 7.3], [1.2, 2.882, 11.387], [9.786, 10.264, 5.941], [10.114, 6.482, 6.32], [3.222, 9.884, 6.262], [6.782, 3.162, 5.672], [10.16, 7.396, 13.147], [2.178, 6.509, 12.912], [4.653, 4.762, 6.681], [9.652, 3.538, 5.956], [5.764, 6.093, 10.32], [0.816, 7.198, 10.733], [3.261, 10.345, 7.814], [5.802, 2.82, 9.666], [6.038, 5.811, 11.88], [1.994, 6.558, 9.778], [2.031, 9.787, 10.08], [0.685, 6.589, 12.268], [9.175, 4.836, 8.578], [6.327, 1.685, 5.181], [5.993, 0.391, 6.109], [7.006, 10.313, 9.802], [3.097, 9.964, 11.315], [0.166, 2.249, 5.815], [3.303, 5.57, 6.257], [0.142, 5.084, 12.137], [5.41, 5.811, 7.647], [2.508, 6.942, 6.674], [4.511, 10.262, 10.583], [5.53, 2.889, 11.263], [7.67, 8.93, 9.25], [2.224, 7.022, 8.266], [3.272, 8.268, 6.181], [9.987, 6.098, 7.912], [8.67, 9.215, 6.472], [1.891, 0.118, 5.64], [8.306, 8.243, 10.587], [4.352, 3.371, 7.518], [6.114, 1.455, 11.793], [10.084, 5.055, 5.509], [0.534, 0.724, 6.344], [9.719, 4.174, 9.942], [1.067, 7.062, 5.962], [2.654, 0.824, 12.085], [6.195, 4.188, 11.998], [8.748, 9.251, 8.094], [8.274, 3.358, 5.1], [9.363, 3.619, 7.539], [5.638, 2.512, 8.106], [3.925, 3.037, 11.505], [6.025, 10.479, 11.084], [4.771, 6.433, 12.7], [0.56, 4.246, 10.825], [4.597, 10.316, 5.541], [0.81, 0.624, 7.973], [6.348, 6.304, 8.847], [2.613, 2.158, 11.151], [3.442, 7.156, 12.153], [2.168, 0.381, 8.863], [7.698, 5.417, 8.842], [6.339, 9.225, 12.07], [1.711, 4.954, 9.894], [-1.491, 8.817, 19.01], [3.92, 5.462, 16.0], [5.413, 10.02, 20.6], [0.227, 1.957, 23.831], [0.134, 11.656, 20.145], [-1.353, 8.959, 16.819], [1.976, 8.356, 24.262], [1.976, 11.163, 24.203], [5.475, 11.165, 24.211], [5.478, 3.106, 24.261], [1.977, 5.914, 24.208], [3.738, 2.158, 18.561], [5.504, 4.848, 20.637], [8.381, 1.938, 16.787], [7.217, 5.96, 22.255], [0.137, 10.274, 18.702], [7.226, 8.682, 22.447], [7.226, 1.96, 23.833], [3.725, 11.208, 22.249], [1.815, 9.275, 16.838], [2.554, 3.568, 16.726], [3.723, 11.351, 20.18], [-1.56, 10.125, 20.629], [0.227, 7.208, 23.835], [-1.586, 7.382, 20.491], [3.766, 4.769, 18.779], [7.216, 11.209, 22.249], [0.84, 5.272, 18.308], [5.475, 5.916, 24.216], [3.726, 5.96, 22.254], [3.728, 1.959, 23.835], [7.788, 7.187, 18.259], [3.733, 6.238, 20.124], [2.026, 10.068, 20.548], [1.977, 3.104, 24.261], [-1.522, 4.545, 22.735], [-1.779, 3.226, 18.358], [0.264, 6.23, 20.178], [0.224, 5.956, 22.253], [-1.751, 2.063, 20.075], [1.979, 9.794, 22.732], [0.228, 3.43, 22.443], [3.727, 8.681, 22.45], [0.224, 11.205, 22.248], [1.901, 8.846, 18.881], [7.369, 6.051, 20.062], [-1.525, 11.164, 24.201], [-1.522, 8.356, 24.261], [7.18, 9.851, 18.717], [5.435, 2.101, 20.476], [-1.523, 9.793, 22.731], [1.976, 2.089, 20.291], [5.477, 4.55, 22.738], [7.09, 11.298, 20.178], [5.478, 8.358, 24.263], [1.978, 4.545, 22.735], [-1.396, 4.838, 20.407], [5.38, 3.544, 19.027], [-1.521, 3.105, 24.26], [7.226, 7.21, 23.838], [3.729, 3.432, 22.449], [0.218, 7.726, 18.787], [5.454, 8.773, 18.556], [3.728, 7.209, 23.839], [7.227, 3.433, 22.447], [-1.524, 5.914, 24.206], [5.558, 7.257, 19.879], [2.003, 3.567, 18.81], [1.913, 4.798, 20.563], [0.227, 8.679, 22.445], [-1.192, 4.816, 17.202], [5.476, 9.799, 22.735], [4.925, 3.444, 16.7], [3.873, 10.096, 18.527], [5.439, 8.216, 16.668], [3.528, 7.502, 16.11], [2.061, 7.365, 20.416], [6.735, 1.99, 18.37], [8.57, 9.033, 13.183], [6.154, 11.444, 16.319], [3.436, 7.503, 18.308], [0.146, 10.362, 16.232], [0.104, 6.523, 16.334], [0.189, 2.62, 18.566], [7.099, 1.564, 17.055], [9.86, 8.685, 13.544], [3.748, 4.232, 16.503], [4.098, 1.446, 16.562], [-0.002, 5.521, 17.227], [0.188, 9.433, 14.259], [7.116, 4.533, 18.669], [8.478, 6.996, 16.248]]}, "run_times": ["melt and quench of 2 cells with the learned potential PET-MAD, 64 runs (164 atoms): 2,165 to 8,249 s each on 4 vCPUs (AMD EPYC, Intel Xeon).", "r²SCAN relaxation, 128 runs (164 atoms): 113 to 926 s each on 16 vCPUs (AMD EPYC, Intel Xeon).", "HSE06 single point, 4 runs (164 atoms): 850 to 1,168 s each on 16 vCPUs (Intel Xeon)."]}